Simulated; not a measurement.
{"formula": "Cu2Au6Zn", "space_group": "C2/m", "property": "plasma frequency and Fermi velocity", "method": {"name": "r²SCAN", "program": "The DFT code and BoltzTraP2 26.3.1", "known_error": "In our tests on 28 metals, its plasma frequencies missed the measured ones by 13% in the median and were mostly too high, most of all in the magnets Fe and FeSn, at 1.7 and 2.6 times the measured."}, "notes": ["BoltzTraP2 interpolated the bands from 2921 irreducible k-points. The sums over the Fermi surface are at 300 K, without spin–orbit coupling. The plasma frequency is Drude's, unscreened. All electrons are taken to have one mean free path λ, which isn't calculated. Correlations that make electrons heavier are left out."], "caution": "The crystal's structure or ground state is in some doubt; see the notes after the results.", "structure": {"cell": {"a": 8.674, "b": 4.048, "c": 8.387, "beta": 104.08}, "sites": [["Cu", "4i", 0.3231, 0, 0.7709], ["Au", "4i", 0.0032, 0, 0.314], ["Au", "4i", 0.3346, 0, 0.4428], ["Au", "4i", 0.3397, 0, 0.0976], ["Zn", "2a", 0, 0, 0]], "relaxed_in": "r²SCAN", "starting_structure": "a calculated one from the Alexandria database"}, "values": {"plasma_frequency_eV": 7.39, "rms_fermi_velocity_1e5_m_per_s": 11.5, "resistivity_times_mean_free_path_1e-16_ohm_m2": 10.7, "lowest_plasma_frequency_eV": 6.32, "highest_plasma_frequency_eV": 7.91, "resistivity_times_mean_free_path_along_best_axis_1e-16_ohm_m2": 9.59, "resistivity_times_mean_free_path_along_worst_axis_1e-16_ohm_m2": 13.9}, "ground_state": {"method": "r²SCAN", "program": "dft", "energy_above_hull_meV_per_atom": 13, "magnetic_order": "none"}, "notes_on_the_results": {"notes": ["The plasma frequency is 7.91 eV at 2° from a, 7.84 along b and 6.32 at 2° from the normal to the ab plane, with a root mean square of 7.39. On their own k-mesh, these sums have 0.25 states per eV and atom at the Fermi level.", "The resistivity times λ is 9.59 × 10⁻¹⁶ Ω m² at 3° from a, 9.73 along b and 13.9 at 3° from the normal to the ab plane, with a harmonic mean of 10.7.", "The remaining notes are on the crystal's structure and ground state.", "The crystal lies 13 meV per atom above another structure of this formula, one built by analogy with a form of Pd₆Cu₂Zn, in space group Fmmm."]}, "run_times": {"this_property": ["r²SCAN single point with band energies, 10 runs (9 atoms, 300 k-points): from 13 s (bands at 164 k-points) to 1.7 min (bands at 569 k-points) on 16 vCPUs, summing to 6.4 min.", "BoltzTraP2, band interpolation and Boltzmann transport, 4 runs (9 atoms): from 10 s (5 bands, 164 irreducible k-points) to 53 s (6 bands, 2,921 irreducible k-points) on 4 vCPUs (Intel Xeon), summing to 97 s.", "Together these used 1.8 vCPU-hours."]}}